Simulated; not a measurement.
{"step": "SiCl2OH* → SiClOH* + Cl*", "face": "tetragonal WSi₂(112)", "about": "Part of a network of reactions for the thermal atomic layer deposition of WSi2 on itself. The slab was cut from the crystal at rev-vdW-DF2's lattice (a = 3.226, c = 7.858 Å), and is 8.4 Å thick, with its lowest 57% of atoms held and Si outermost. In rev-vdW-DF2 it had the lowest surface energy of 19 endings of 9 low-index faces that aren't polar, each in its smallest cell, at chemical potentials midway between those of the film's equilibria with its two neighbouring solids. In rev-vdW-DF2's tests of this slab with Cl, CO and an adatom, a finer k-mesh than the energies' moved an energy of adsorption by up to 0.005 eV (0.3%), a wider cell (where the site was the same) by 0.04 eV (2.4%), and more held layers by 0.09 eV (5.5%), where the percentages are of those energies' mean size. Its outer atoms shift off their symmetric places, in patterns that lie within 0.02 eV a cell of one another. The film is taken to be this form of the crystal, though it may grow in another, or be amorphous.", "method": "Plane-wave PAW DFT in our DFT code. rev-vdW-DF2 made the structures and vibrations, from starts that learned potentials proposed, and r²SCAN+rVV10, optB88-vdW and RPBE are single points on those structures. optB88-vdW is close kin to rev-vdW-DF2, so their agreement shows little, and RPBE has no dispersion, so it binds large fragments too weakly. A star marks what is adsorbed. Each fragment is alone in its cell on a clean face, where a film that grows is crowded and rough. Energies are electronic, with no zero-point energy unless they say so. The slab is W24Si60, with its lowest 48 atoms held, in a cell of 1.24 nm² by 25 Å, with a dipole correction. Its k-mesh is 2×2 shifted for structures and 3×3 for energies, which are extrapolated from a Gaussian smearing of 0.2 eV. Each energy had a search for lower electronic states. rev-vdW-DF2's also tested for a magnet, and the other methods have spin only where it found one. Wavenumbers are with the slab held still, so by the reduced mass the stretch of a bond to one of its atoms is too low, by up to about half where that atom is much the lighter. Reactants and products are each at their lowest found, and apart, from runs that aren't among those timed here. Atoms count as bonded within 1.22 times the sum of their covalent radii plus 0.1 Å, and hollows of different stacking aren't told apart.", "search": "The learned potential PET-MAD began 18 scans and 40 guesses with the bonds half made, and refined the lowest, which it also tried at 24 other places. Another learned potential climbed from 32 copies of the lowest tops. DFT tried 4 of the lowest paths, and a lower one may exist. Moves between sites and conformers are taken to be faster than the step. One calculator jumped between all these structures, which is the likely cause of any warning on its trajectory's energy.", "known_errors": ["Against 15 barriers of small molecules on Ru, Rh, Ir and NiAl, derived from measurements (three are those of functionals that match molecular beams, one of them RPBE), the mean absolute error was 0.41 eV (46% of the mean size) in rev-vdW-DF2, 0.50 (55%) in r²SCAN+rVV10, 0.35 (39%) in optB88-vdW and 0.16 (18%) in RPBE. On average rev-vdW-DF2 put the 7 from the gas 0.56 eV (77%) too low, the 5 splittings on the surface 0.29 eV (31%) too low and the 3 recombinations 0.28 eV (22%) too high. In rev-vdW-DF2, 29 differences between them of over 0.2 eV (0.87 on average) were 58% off, and 86% had the right sign. So rev-vdW-DF2 missed our pass mark (0.2 eV and 25%, with differences under 50% off and 85% right in sign). RPBE met it. Trends between faces are barely tested. No measured case had a halogen, a precursor or a large ligand, or was on Mo or a silicide.", "A random 162 steps were searched again on PET-MAD alone, about three times as hard and from another seed. In rev-vdW-DF2 its top was over 0.1 eV lower (about 14% of a typical barrier) in 24, and that much higher in 11. Only 10 of the lower ones were converged saddles that lead to the products, and those were at most 0.5 eV lower.", "As a test of the program alone, VASP made r²SCAN+rVV10 single points on the same structures for 1099 steps of smaller fragments without spin. Its barriers differed from our DFT code's by a mean 0.004 eV (0.6% of their mean size), and by at most 0.03."], "outcome": "The top is a saddle that was converged on DFT's forces, with a negative curvature along its mode. DFT relaxations from its two sides gave the structures before and after it. Those could stop at 0.05 eV/Å, so either may be a shelf and no true minimum. The saddle's mode hardly changes the reacting Si–Cl distance, so it's mainly another motion, such as a turn, a slide or an approach to the slab.", "top_above_the_reactants_eV": {"rev-vdW-DF2": 0.28, "r²SCAN+rVV10": 0.33, "optB88-vdW": 0.28, "RPBE": 0.27, "range": "0.06 eV, 21% of their mean size (0.05 eV without RPBE)"}, "reaction_energy_eV": {"rev-vdW-DF2": -0.27, "r²SCAN+rVV10": -0.3, "optB88-vdW": -0.31, "RPBE": -0.46, "range": "0.19 eV, 57% of their mean size (0.04 eV without RPBE)", "signs": "agree"}, "rates": {"about": "By transition-state theory, at kT/h over the highest in free energy of the top and the two sides, with no tunnelling, diffusion or count of equivalent paths. Where two fragments meet, a constant is per site, and is to be multiplied by both coverages. The adsorbate's atoms vibrate harmonically on a rigid slab, with imaginary modes and those under 50 cm⁻¹ raised to that, which understates the entropy of what is loosely bound.", "°C": [200, 300, 400], "forward": {"rev-vdW-DF2_zero_point_change_to_the_top_eV": 0.0, "rev-vdW-DF2_prefactor_over_the_top_at_300_°C_per_s": "3.8e+12", "log10_rate_constant_per_s": {"rev-vdW-DF2": [9.7, 10.2, 10.6], "r²SCAN+rVV10": [9.1, 9.7, 10.2], "optB88-vdW": [9.6, 10.1, 10.5], "RPBE": [9.7, 10.2, 10.6], "range": [0.6, 0.5, 0.4], "range_without_RPBE": [0.6, 0.5, 0.4]}}, "backward": {"rev-vdW-DF2_zero_point_change_to_the_top_eV": 0.0, "rev-vdW-DF2_prefactor_over_the_top_at_300_°C_per_s": "1.3e+12", "log10_rate_constant_per_s": {"rev-vdW-DF2": [6.3, 7.3, 8.0], "r²SCAN+rVV10": [5.4, 6.6, 7.4], "optB88-vdW": [5.8, 6.9, 7.7], "RPBE": [4.3, 5.7, 6.6], "range": [2.0, 1.6, 1.4], "range_without_RPBE": [0.9, 0.7, 0.6]}}}, "in_rev-vdW-DF2": {"apart": {"SiCl2OH*": "O to 1 Si; Si to 1 Si and 1 W", "Cl*": "Cl to 1 Si", "SiClOH*": "Si to 1 Si and 1 W"}, "along_the_path": {"before": {"eV_against_the_top_on_the_structures_mesh": -0.29, "parting_Si3–Cl4_Å": 2.1, "bonded": "O to 1 Si; Si to 1 Si and 1 W"}, "top": {"eV_against_the_top_on_the_structures_mesh": 0.0, "parting_Si3–Cl4_Å": 2.22, "bonded": "Si to 1 Si and 1 W; Cl to 1 Si"}, "after": {"eV_against_the_top_on_the_structures_mesh": -0.49, "parting_Si3–Cl4_Å": 3.31, "bonded": "Si to 1 Si and 1 W; Cl to 1 Si"}}, "at_the_top": {"bonds_to_the_slab_Å": {"Si3–W(s)": [2.49], "Si3–Si(s)": [2.75], "Cl4–Si(s)": [2.54]}, "own_bonds_Å": {"O1–H2": 0.97, "O1–Si3": 1.69, "Si3–Cl4": 2.22, "Si3–Cl5": 2.1}, "bader_charge_e": -0.41, "bader_charges_e": {"O1": -1.37, "H2": 0.58, "Si3": 1.83, "Cl4": -0.69, "Cl5": -0.75}, "work_function_eV": {"clean": 4.63, "with_it": 4.38}, "d_band_centre_of_the_bonded_atoms_when_clean_eV": -0.31, "largest_move_of_a_slab_atom_Å": 0.71, "wavenumbers_cm-1": "52i 48 54 110 141 164 193 217 293 378 407 478 750 848 3657", "structure_Å": "O1 0.00 0.00 2.09; H2 -0.09 -0.37 2.99; Si3 1.54 0.02 1.39; Cl4 2.54 1.73 2.41; Cl5 2.49 -1.53 2.45; W(s) 1.50 0.27 -1.08; Si(s) -0.47 -0.99 -0.19; Si(s) 2.87 2.34 -0.04"}}, "run_times": ["a search for a fragment's poses with the learned potential PET-MAD (89 atoms): 620 s on 16 vCPUs (AMD EPYC).", "a search for a step's saddles with the learned potential PET-MAD (89 atoms): 1,561 s on 16 vCPUs (AMD EPYC).", "rev-vdW-DF2 search for a saddle and its ends in our DFT code, with the learned potential PET-MAD choosing the steps, 2 runs (89 atoms): 499 to 791 s each on 16 vCPUs (AMD EPYC).", "rev-vdW-DF2 relaxation of a slab in our DFT code (84 atoms): 26 s on 16 vCPUs (AMD EPYC).", "rev-vdW-DF2 single point on a slab in our DFT code, with a search for lower electronic states, 3 runs (84 to 89 atoms): 16 to 234 s each on 16 vCPUs (AMD EPYC).", "r²SCAN+rVV10 single point on a slab in our DFT code, with a search for lower electronic states, 2 runs (84 to 89 atoms): 82 to 131 s each on 16 vCPUs (AMD EPYC).", "optB88-vdW single point on a slab in our DFT code, with a search for lower electronic states, 2 runs (84 to 89 atoms): 29 to 58 s each on 16 vCPUs (AMD EPYC).", "RPBE single point on a slab in our DFT code, with a search for lower electronic states, 2 runs (84 to 89 atoms): 19 to 46 s each on 16 vCPUs (AMD EPYC).", "searches for saddles and their ends with a learned potential, and not DFT (89 atoms): 8 s on one shared H100.", "rev-vdW-DF2 force constants of an adsorbate by finite differences in our DFT code (89 atoms): 366 s on 16 vCPUs (AMD EPYC)."]}